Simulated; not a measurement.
{"formula": "BaZn2V2O8", "space_group": "P-3", "property": "surface energy and band edges", "of": {"face": "(0 0 0 1)", "termination": "half a plane of Ba, with 3 O at 1.61 Å beneath it as cut"}, "method": {"name": "r²SCAN on a slab, with HSE06 for the band edges that are marked so", "program": "dft", "known_error": "In our tests on ten faces, ionisation energies were on average 0.4 eV off in HSE06 and 0.8 in r²SCAN, and up to 1.1 and 1.7 too low (MgO), and seven faces' affinities 0.3 and 0.4 eV off on average, and up to 0.9 and 1.2; the surface energy is untested."}, "notes": ["The band edges are the crystal's own, and leave out the face's states in the gap.", "The cut leaves half of one plane on each side, and a face that ends in a whole plane can have very different values.", "The cut breaks 11.2 Ba–O (2.73 Å) bonds per nm², for the two new faces together.", "The slab is bare and stoichiometric. A learned potential (PET-OMat) chose its cut and starting positions, from which r²SCAN relaxed it, with its middle held. A reconstruction may have been missed.", "The remaining notes are on the crystal's structure and ground state.", "In our tests on thirteen oxides of pentavalent V, the gap in r²SCAN was from 13% narrower than the measured one to 30% wider, and more often wider."], "structure": {"cell": {"a": 5.553, "c": 8.146}, "sites": [["Ba", "1a", 0, 0, 0], ["Zn", "2d", "1/3", "2/3", 0.2915], ["V", "2d", "1/3", "2/3", 0.7284], ["O", "2d", "1/3", "2/3", 0.524], ["O", "6g", 0.0187, 0.4066, 0.8026]], "relaxed_in": "r²SCAN", "starting_structure": "a calculated one, made by putting other elements into a structure from the Materials Project or the Crystallography Open Database and relaxing it with the learned potential PET-OMat", "slab": {"atoms": 78, "thickness_A": 24.4, "surface_cell": {"a": 5.55, "b": 9.62, "gamma": 90.0}}}, "values": {"surface_energy_J_per_m2": 0.62, "ionisation_energy_eV": 5.27, "electron_affinity_eV": 1.23, "ionisation_energy_hse06_eV": 6.08, "electron_affinity_hse06_eV": 0.76, "gap_at_face_eV": 3.85, "filled_surface_states_above_valence_top_eV": 0.18, "tensile_surface_stress_averaged_over_directions_N_per_m": -1.4, "outer_atoms_move_out_from_slab_middle_A": {"Ba": -0.66}}, "ground_state": {"method": "r²SCAN", "program": "dft", "energy_above_hull_meV_per_atom": 1, "magnetic_order": "none"}, "notes_on_the_results": {"notes": ["Another cut of this face gives 0.76 J/m²."]}, "run_times": {"this_property": ["The learned potential PET-OMat, first guess at the structure, which DFT may not use (13 atoms): 8 s on 4 vCPUs (AMD EPYC).", "The learned potential PET-OMat, screening and relaxations of candidate slabs, 3 runs (at most 128 atoms): from 98 s (1 face) to 12 min (13 faces) on 16 vCPUs (AMD EPYC), summing to 20 min.", "r²SCAN relaxation in a fixed cell, 8 runs (cell with vacuum): from 13 s (39 atoms, 6 k-points, 6 steps) to 2.4 min (130 atoms, 4 k-points, 8 steps) on 16 vCPUs, summing to 5.5 min.", "r²SCAN single point, 12 runs: from 5 s (39 atoms, 16 k-points, cell with vacuum) to 2.7 min (130 atoms, 6 k-points, cell with vacuum) on 16 vCPUs, summing to 7.4 min.", "r²SCAN single point, 4 runs: from 15 s (13 atoms, 48 k-points) to 26 s (13 atoms, 72 k-points) on 4 vCPUs (Intel Xeon), summing to 84 s.", "r²SCAN single point with band energies, 4 runs (cell with vacuum): from 35 s (39 atoms, 16 k-points, bands at 14 k-points) to 5.1 min (130 atoms, 6 k-points, bands at 17 k-points) on 16 vCPUs (Intel Xeon), summing to 8.8 min.", "r²SCAN single point with band energies, 2 runs (13 atoms, bands at 1 k-point): 6 s (24 k-points) and 6 s (36 k-points) on 4 vCPUs (Intel Xeon).", "HSE06 single point with band energies (13 atoms, 24 k-points, bands at 1 k-point): 12 s on 16 vCPUs (AMD EPYC).", "HSE06 single point, 4 runs (cell with vacuum): from 36 s (26 atoms, 9 k-points) to 4.0 min (78 atoms, 4 k-points) on 16 vCPUs, summing to 8.6 min.", "Together these used 14 vCPU-hours.", "These runs were for 4 cuts of its faces together."]}}